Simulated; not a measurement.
{"formula": "Li6US6", "space_group": "R-3m", "property": "spin–orbit splittings at the band edges", "method": {"name": "r²SCAN with spin–orbit coupling", "program": "dft", "known_error": "In our tests on 11 semiconductors with no atom heavier than tellurium, r²SCAN's split-off energies were typically 5% under the measured ones (in Carrier and Wei, arXiv:cond-mat/0403409), while its gaps are usually too narrow, and its spin splittings have had only one test against measurement (Sakano et al., arXiv:1205.3005)."}, "notes": ["The bands, and so the gap, were made self-consistent with spin–orbit coupling, with no atom moved.", "The crystal has an inversion, which with time reversal keeps every level twofold, so no band's spins are split.", "The remaining notes are on the crystal's structure and ground state.", "With spin–orbit coupling a gap in r²SCAN is usually too narrow, so it needn't be nearer the real one than the gap without."], "values": {"r²SCAN_gap_without_the_coupling_eV": 0.93, "r²SCAN_gap_with_the_coupling_eV": 0.78, "valence_top_at": "Γ", "conduction_bottom_at": "Γ", "valence_spin_splitting_meV": 0, "valence_spin_splitting_coefficient_α_eV_Å": 0, "conduction_spin_splitting_meV": 0, "conduction_spin_splitting_coefficient_α_eV_Å": 0}, "structure": {"cell": {"a": 10.267, "c": 9.29}, "sites": [["Li", "18f", 0.3431, 0, 0], ["U", "3a", 0, 0, 0], ["S", "18h", 0.12, 0.88, 0.153]], "relaxed_in": "r²SCAN", "starting_structure": "a calculated one, made by putting other elements into a structure from the Materials Project or the Crystallography Open Database and relaxing it with the learned potential PET-OMat"}, "ground_state": {"method": "r²SCAN", "program": "dft", "energy_above_hull_meV_per_atom": 51, "magnetic_order": "none"}, "notes_on_the_results": {"notes": ["Without the coupling, neither edge is a threefold level that lies clear of the other bands, so no split-off energy is given.", "The remaining notes are on the crystal's structure and ground state.", "At its size, the gap in r²SCAN is typically 20 to 40% too narrow, by our tests, and can be under half the real one."]}, "run_times": {"this_property": ["r²SCAN+SOC single point with band energies (13 atoms, 4×4×4 k-mesh, with a search for the band edges over many further k-points): 9 s on 16 vCPUs (AMD EPYC)."]}}